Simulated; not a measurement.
{"formula": "NiV2Se4", "space_group": "P-3m1", "property": "magnetic ground state among collinear orders", "method": {"name": "r²SCAN+rVV10", "program": "dft", "known_error": "On insulators without a U in our tests, it told rightly whether a magnet has a net moment or is an antiferromagnet in 124 of 135, missed measured ordered moments by 0.4 μB on average, and gave an order to 9 of 22 that really have none. Its competing phases and elements may have used any of our builds. Put on one zero, their energies agreed within 0.13 meV per atom in nine of ten, but about one magnetic run in fifty ended in another state."}, "notes": ["The moments are spins alone, and a site's is that within a sphere whose radius is about 0.4 of its atom's shortest bond.", "A label such as Se2 counts that element's sites, in the structure's order.", "r²SCAN's large moments can open a gap in a chalcogenide or pnictide of Fe, Co or Ni that is really a metal, as FeSe is, though a real gap may also be over twice as wide."], "caution": "Some of these results are doubtful; see the notes after them.", "structure": {"cell": {"a": 3.619, "c": 11.705}, "sites": [["Ni", "1a", 0, 0, 0], ["V", "2c", 0, 0, 0.256], ["Se", "2d", "1/3", "2/3", 0.1173], ["Se", "2d", "1/3", "2/3", 0.6291]], "relaxed_in": "r²SCAN+rVV10", "starting_structure": "a calculated one from the Materials Project"}, "values": {"magnetic_order": "antiferromagnetic", "kind_of_order_is_decided_in_this_method": false, "net_moment_μB_per_formula_unit": 0.0, "site_moments_μB": {"Ni": [1.16, -1.16], "V": [1.68, -1.68], "Se2": [0.11, -0.11], "Se1": [0.15, -0.15]}, "list_of_orders": [{"order": "the ground state's order (spins opposed in all of the Ni–V pairs at 3.00 Å, none of the Ni–Ni pairs at 3.62 Å, all of the Ni–V pairs at 4.70 Å and all of the V–V pairs at 5.72 Å)", "energy_meV_per_magnetic_atom": -0.4}, {"order": "Ni opposed to V (spins opposed in all of the Ni–V pairs at 3.00 Å, none of the Ni–Ni pairs at 3.62 Å, all of the Ni–V pairs at 4.70 Å and none of the V–V pairs at 5.72 Å)", "energy_meV_per_magnetic_atom": 0}, {"order": "spins opposed in all of the Ni–V pairs at 3.00 Å, 2/3 of the Ni–Ni pairs at 3.62 Å, 1/3 of the Ni–V pairs at 4.70 Å and none of the V–V pairs at 5.72 Å", "energy_meV_per_magnetic_atom": 63}]}, "ground_state": {"method": "r²SCAN+rVV10", "program": "dft", "energy_above_hull_meV_per_atom": 69}, "notes_on_the_results": {"notes": ["By their coarse meshes of k-points, the list's energies can be several meV off.", "The crystal's relaxation began in space group C2/m with 7 atoms in the primitive cell, and ended within 0.03 Å of the higher symmetry of space group P-3m1.", "Another structure of this formula, a measured one (COD 4344328) in space group C2/m, lies 51 meV per atom below the crystal.", "The magnetic order is undecided, since the lowest states are too close to rank with confidence. One of them has a net moment of 2.0 μB per formula unit, and the values are for another. Spins are opposed in all of the Ni–V pairs at 3.00 Å and in none of the Ni–Ni pairs at 3.62 Å. The spins form alternating (001) layers, 3.0 to 5.7 Å apart.", "This is the lowest state found from 11 collinear starts. The list's distances and energies, per Ni or V atom, are from rougher runs with fewer k-points, on the structure relaxed from parallel spins. With the two compared states relaxed and with the full k-points, this state lies 0.4 meV per Ni or V atom below the state that parallel spins led to. Some spins of a parallel start turned over by themselves, so there is no relaxed parallel state to compare with. The list leaves out further states, from +63 up."]}}